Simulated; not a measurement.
{"formula": "Ni5GeP", "space_group": "P4/mmm", "property": "plasma frequency and Fermi velocity", "method": {"name": "r²SCAN", "program": "The DFT code and BoltzTraP2 26.3.1", "known_error": "In our tests on 28 metals, its plasma frequencies missed the measured ones by 13% in the median and were mostly too high, most of all in the magnets Fe and FeSn, at 1.7 and 2.6 times the measured."}, "notes": ["BoltzTraP2 interpolated the bands from 250 irreducible k-points. The sums over the Fermi surface are at 300 K, without spin–orbit coupling. The plasma frequency is Drude's, unscreened. All electrons are taken to have one mean free path λ, which isn't calculated. Correlations that make electrons heavier are left out."], "structure": {"cell": {"a": 3.587, "c": 6.126}, "sites": [["Ni", "1a", 0, 0, 0], ["Ni", "4i", 0, 0.5, 0.2864], ["Ge", "1c", 0.5, 0.5, 0], ["P", "1b", 0, 0, 0.5]], "relaxed_in": "r²SCAN", "starting_structure": "a calculated one from the Alexandria database"}, "values": {"plasma_frequency_eV": 3.72, "rms_fermi_velocity_1e5_m_per_s": 3.16, "resistivity_times_mean_free_path_1e-16_ohm_m2": 12.7, "lowest_plasma_frequency_eV": 3.59, "highest_plasma_frequency_eV": 3.97, "resistivity_times_mean_free_path_along_best_axis_1e-16_ohm_m2": 12.0, "resistivity_times_mean_free_path_along_worst_axis_1e-16_ohm_m2": 13.0}, "ground_state": {"method": "r²SCAN", "program": "dft", "energy_above_hull_meV_per_atom": 0, "magnetic_order": "none"}, "notes_on_the_results": {"notes": ["The plasma frequency is 3.59 eV in the ab plane and 3.97 along c, with a root mean square of 3.72. On their own k-mesh, these sums have 0.60 states per eV and atom at the Fermi level.", "The resistivity times λ is 13.0 × 10⁻¹⁶ Ω m² in the ab plane and 12.0 along c, with a harmonic mean of 12.7."]}, "run_times": {"this_property": ["r²SCAN single point with band energies, 3 runs (7 atoms, 576 k-points): from 14 s (bands at 105 k-points) to 20 s (bands at 250 k-points) on 4 vCPUs (AMD EPYC), summing to 51 s.", "BoltzTraP2, band interpolation and Boltzmann transport, 2 runs (7 atoms, 5 bands): 6 s (250 irreducible k-points) and 7 s (105 irreducible k-points) on 4 vCPUs (AMD EPYC).", "Together these used 4.3 vCPU-minutes."]}}